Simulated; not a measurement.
{"formula": "RbPbPS4", "space_group": "P2_12_12_1", "property": "Raman spectrum", "method": {"name": "harmonic modes at Γ, from force constants by displacements in r²SCAN+rVV10, and Born charges and Raman tensors by perturbation theory in r²SCAN, with Placzek's formula for a powder's areas at 532 nm and 300 K, off resonance", "program": "The DFT code, with our own scripts for the modes, their symmetries and their areas", "known_error": "In our tests on 40 insulators, half of 110 measured Raman lines were met within 1.4%, and nine in ten within 7%; the line of largest area was the one that is measured strongest in 8 of 10 crystals (whose spectra we took from memory), and no efficiency was set against a measured one."}, "notes": ["Strongest means of largest area. Widths aren't calculated, and a narrow line may stand taller.", "Only a few kinds of bond are examined in naming a mode's motion, so it may also stretch others.", "The vibrations are calculated without spin–orbit coupling, which can shift them with such heavy atoms.", "Stability away from Γ wasn't calculated.", "The remaining notes are on the crystal's structure and ground state.", "The gap in r²SCAN+rVV10 is typically 20 to 30% too narrow, by our tests.", "With spin–orbit coupling a gap in r²SCAN+rVV10 is usually too narrow, so it needn't be nearer the real one than the gap without."], "caution": "Some of these results are doubtful; see the notes after them.", "structure": {"cell": {"a": 6.435, "b": 6.712, "c": 17.191}, "sites": [["Rb", "4a", 0.0114, 0.0045, 0.0423], ["Pb", "4a", 0.2117, 0.5262, 0.7302], ["P", "4a", 0.2191, 0.0114, 0.3476], ["S", "4a", 0.0438, 0.5062, 0.0866], ["S", "4a", 0.098, 0.7502, 0.8745], ["S", "4a", 0.1114, 0.2411, 0.8675], ["S", "4a", 0.1511, 0.0336, 0.2304]], "relaxed_in": "r²SCAN+rVV10", "starting_structure": "a measured one from the Crystallography Open Database"}, "values": {"lines_allowed_by_symmetry": 81, "strongest_line_cm-1": 421, "strongest_line_percent_of_area": 21, "strongest_line_efficiency_1e-9_per_cm_per_sr": 570, "total_efficiency_1e-9_per_cm_per_sr": 2800, "lines": [{"frequency_cm-1": 8, "symmetry": "B1", "area_percent_of_strongest": null, "kinetic_energy_and_motion": "Pb 49%, S 31%"}, {"frequency_cm-1": 25, "symmetry": "A", "area_percent_of_strongest": null, "kinetic_energy_and_motion": "Pb 80%"}, {"frequency_cm-1": 32, "symmetry": "A", "area_percent_of_strongest": null, "kinetic_energy_and_motion": "Rb 85%"}, {"frequency_cm-1": 35, "symmetry": "B2", "area_percent_of_strongest": null, "kinetic_energy_and_motion": "Rb 51%, S 23%, Pb 23%"}, {"frequency_cm-1": 38, "symmetry": "B3", "area_percent_of_strongest": null, "kinetic_energy_and_motion": "Rb 61%, Pb 33%"}, {"frequency_cm-1": 43, "symmetry": "B2", "area_percent_of_strongest": null, "kinetic_energy_and_motion": "Pb 61%, Rb 20%"}, {"frequency_cm-1": 43, "symmetry": "B1", "area_percent_of_strongest": null, "kinetic_energy_and_motion": "Pb 50%, Rb 33%"}, {"frequency_cm-1": 43, "symmetry": "B3", "area_percent_of_strongest": null, "kinetic_energy_and_motion": "Pb 64%, S 20%"}, {"frequency_cm-1": 45, "symmetry": "B3", "area_percent_of_strongest": null, "kinetic_energy_and_motion": "Pb 83%"}, {"frequency_cm-1": 46, "symmetry": "B1", "area_percent_of_strongest": null, "kinetic_energy_and_motion": "Rb 70%, Pb 20%"}, {"frequency_cm-1": 47, "symmetry": "A", "area_percent_of_strongest": null, "kinetic_energy_and_motion": "Pb 74%, S 17%"}, {"frequency_cm-1": 49, "symmetry": "A", "area_percent_of_strongest": null, "kinetic_energy_and_motion": "Pb 42%, S 30%, Rb 22%"}, {"frequency_cm-1": 50, "symmetry": "B2", "area_percent_of_strongest": 6, "kinetic_energy_and_motion": "Pb 70%, Rb 27%"}, {"frequency_cm-1": 50, "symmetry": "B1", "area_percent_of_strongest": 4, "kinetic_energy_and_motion": "Rb 52%, Pb 42%"}, {"frequency_cm-1": 56, "symmetry": "A", "area_percent_of_strongest": 13, "kinetic_energy_and_motion": "Pb 70%, S 16%"}, {"frequency_cm-1": 56, "symmetry": "B2", "area_percent_of_strongest": 11, "kinetic_energy_and_motion": "Pb 66%, Rb 21%"}, {"frequency_cm-1": 61, "symmetry": "B3", "area_percent_of_strongest": "<1", "kinetic_energy_and_motion": "Rb 70%, S 24%"}, {"frequency_cm-1": 67, "symmetry": "A", "area_percent_of_strongest": 2, "kinetic_energy_and_motion": "Rb 60%, S 36%"}, {"frequency_cm-1": 68, "symmetry": "B2", "area_percent_of_strongest": 3, "kinetic_energy_and_motion": "S 46%, Rb 44%"}, {"frequency_cm-1": 74, "symmetry": "A", "area_percent_of_strongest": 20, "kinetic_energy_and_motion": "Rb 74%, S 19%"}, {"frequency_cm-1": 81, "symmetry": "B2", "area_percent_of_strongest": 2, "kinetic_energy_and_motion": "Rb 59%, S 29%"}, {"frequency_cm-1": 82, "symmetry": "B3", "area_percent_of_strongest": "<1", "kinetic_energy_and_motion": "Rb 87%"}, {"frequency_cm-1": 86, "symmetry": "B1", "area_percent_of_strongest": 6, "kinetic_energy_and_motion": "Rb 53%, Pb 33%"}, {"frequency_cm-1": 93, "symmetry": "B1", "area_percent_of_strongest": 8, "kinetic_energy_and_motion": "S 46%, Pb 29%, Rb 16%"}, {"frequency_cm-1": 94, "symmetry": "B3", "area_percent_of_strongest": 2, "kinetic_energy_and_motion": "S 53%, Pb 28%"}, {"frequency_cm-1": 98, "symmetry": "A", "area_percent_of_strongest": 10, "kinetic_energy_and_motion": "S 73%"}, {"frequency_cm-1": 101, "symmetry": "B2", "area_percent_of_strongest": "<1", "kinetic_energy_and_motion": "S 88%; turns PS₄ groups"}, {"frequency_cm-1": 103, "symmetry": "B2", "area_percent_of_strongest": 4, "kinetic_energy_and_motion": "S 57%, Rb 21%; shifts PS₄ groups"}, {"frequency_cm-1": 104, "symmetry": "B1", "area_percent_of_strongest": 4, "kinetic_energy_and_motion": "S 55%, P 19%, Rb 18%; shifts PS₄ groups"}, {"frequency_cm-1": 104, "symmetry": "B3", "area_percent_of_strongest": 1, "kinetic_energy_and_motion": "S 62%, Rb 24%; shifts PS₄ groups"}, {"frequency_cm-1": 106, "symmetry": "A", "area_percent_of_strongest": 10, "kinetic_energy_and_motion": "S 73%"}, {"frequency_cm-1": 107, "symmetry": "B1", "area_percent_of_strongest": 4, "kinetic_energy_and_motion": "S 76%; turns PS₄ groups"}, {"frequency_cm-1": 109, "symmetry": "B3", "area_percent_of_strongest": 4, "kinetic_energy_and_motion": "S 87%; turns PS₄ groups"}, {"frequency_cm-1": 115, "symmetry": "B1", "area_percent_of_strongest": 8, "kinetic_energy_and_motion": "S 66%, P 17%; shifts PS₄ groups"}, {"frequency_cm-1": 121, "symmetry": "A", "area_percent_of_strongest": 10, "kinetic_energy_and_motion": "S 89%; turns PS₄ groups"}, {"frequency_cm-1": 125, "symmetry": "B2", "area_percent_of_strongest": 2, "kinetic_energy_and_motion": "S 82%; turns PS₄ groups"}, {"frequency_cm-1": 128, "symmetry": "B3", "area_percent_of_strongest": 2, "kinetic_energy_and_motion": "S 93%; turns PS₄ groups"}, {"frequency_cm-1": 131, "symmetry": "A", "area_percent_of_strongest": 33, "kinetic_energy_and_motion": "S 71%, P 19%; shifts PS₄ groups"}, {"frequency_cm-1": 131, "symmetry": "B1", "area_percent_of_strongest": 11, "kinetic_energy_and_motion": "S 93%; turns PS₄ groups"}, {"frequency_cm-1": 131, "symmetry": "B2", "area_percent_of_strongest": 3, "kinetic_energy_and_motion": "S 64%, P 21%; shifts PS₄ groups"}, {"frequency_cm-1": 134, "symmetry": "B3", "area_percent_of_strongest": "<1", "kinetic_energy_and_motion": "S 54%, Pb 23%, P 22%; shifts PS₄ groups"}, {"frequency_cm-1": 137, "symmetry": "A", "area_percent_of_strongest": 23, "kinetic_energy_and_motion": "S 90%; turns PS₄ groups"}, {"frequency_cm-1": 138, "symmetry": "B2", "area_percent_of_strongest": 5, "kinetic_energy_and_motion": "S 91%; turns PS₄ groups"}, {"frequency_cm-1": 156, "symmetry": "B3", "area_percent_of_strongest": 4, "kinetic_energy_and_motion": "S 99%; turns PS₄ groups"}, {"frequency_cm-1": 157, "symmetry": "B1", "area_percent_of_strongest": 1, "kinetic_energy_and_motion": "S 97%; turns PS₄ groups"}, {"frequency_cm-1": 189, "symmetry": "B1", "area_percent_of_strongest": 1, "kinetic_energy_and_motion": "S 99%; bends PS₄ groups"}, {"frequency_cm-1": 190, "symmetry": "B3", "area_percent_of_strongest": 38, "kinetic_energy_and_motion": "S 98%; bends PS₄ groups"}, {"frequency_cm-1": 192, "symmetry": "B2", "area_percent_of_strongest": 3, "kinetic_energy_and_motion": "S 99%; bends PS₄ groups"}, {"frequency_cm-1": 193, "symmetry": "A", "area_percent_of_strongest": 19, "kinetic_energy_and_motion": "S 98%; bends PS₄ groups"}, {"frequency_cm-1": 216, "symmetry": "A", "area_percent_of_strongest": 25, "kinetic_energy_and_motion": "S 99%; bends PS₄ groups"}, {"frequency_cm-1": 216, "symmetry": "B2", "area_percent_of_strongest": 4, "kinetic_energy_and_motion": "S 99%; bends PS₄ groups"}, {"frequency_cm-1": 227, "symmetry": "B1", "area_percent_of_strongest": "<1", "kinetic_energy_and_motion": "S 98%; bends PS₄ groups"}, {"frequency_cm-1": 228, "symmetry": "B3", "area_percent_of_strongest": 3, "kinetic_energy_and_motion": "S 98%; bends PS₄ groups"}, {"frequency_cm-1": 251, "symmetry": "A", "area_percent_of_strongest": 7, "kinetic_energy_and_motion": "S 83%, P 17%; bends PS₄ groups"}, {"frequency_cm-1": 251, "symmetry": "B3", "area_percent_of_strongest": "<1", "kinetic_energy_and_motion": "S 85%; bends PS₄ groups"}, {"frequency_cm-1": 251, "symmetry": "B1", "area_percent_of_strongest": 1, "kinetic_energy_and_motion": "S 85%; bends PS₄ groups"}, {"frequency_cm-1": 251, "symmetry": "B2", "area_percent_of_strongest": 1, "kinetic_energy_and_motion": "S 83%, P 17%; bends PS₄ groups"}, {"frequency_cm-1": 261, "symmetry": "B3", "area_percent_of_strongest": 2, "kinetic_energy_and_motion": "S 83%, P 16%; bends PS₄ groups"}, {"frequency_cm-1": 261, "symmetry": "B1", "area_percent_of_strongest": 2, "kinetic_energy_and_motion": "S 84%, P 16%; bends PS₄ groups"}, {"frequency_cm-1": 263, "symmetry": "A", "area_percent_of_strongest": 6, "kinetic_energy_and_motion": "S 83%, P 16%; bends PS₄ groups"}, {"frequency_cm-1": 264, "symmetry": "B2", "area_percent_of_strongest": 6, "kinetic_energy_and_motion": "S 83%, P 16%; bends PS₄ groups"}, {"frequency_cm-1": 281, "symmetry": "B1", "area_percent_of_strongest": "<1", "kinetic_energy_and_motion": "S 88%; bends PS₄ groups"}, {"frequency_cm-1": 282, "symmetry": "B3", "area_percent_of_strongest": "<1", "kinetic_energy_and_motion": "S 89%; bends PS₄ groups"}, {"frequency_cm-1": 283, "symmetry": "A", "area_percent_of_strongest": 14, "kinetic_energy_and_motion": "S 89%; bends PS₄ groups"}, {"frequency_cm-1": 284, "symmetry": "B2", "area_percent_of_strongest": "<1", "kinetic_energy_and_motion": "S 90%; bends PS₄ groups"}, {"frequency_cm-1": 421, "symmetry": "B2", "area_percent_of_strongest": "<1", "kinetic_energy_and_motion": "S 99%; stretches P–S symmetrically"}, {"frequency_cm-1": 421, "symmetry": "A", "area_percent_of_strongest": 100, "kinetic_energy_and_motion": "S 99%; stretches P–S symmetrically"}, {"frequency_cm-1": 421, "symmetry": "B1", "area_percent_of_strongest": "<1", "kinetic_energy_and_motion": "S 99%; stretches P–S symmetrically"}, {"frequency_cm-1": 422, "symmetry": "B3", "area_percent_of_strongest": "<1", "kinetic_energy_and_motion": "S 99%; stretches P–S symmetrically"}, {"frequency_cm-1": 524, "symmetry": "A", "area_percent_of_strongest": 6, "kinetic_energy_and_motion": "P 62%, S 38%; stretches P–S antisymmetrically"}, {"frequency_cm-1": 525, "symmetry": "B2", "area_percent_of_strongest": "<1", "kinetic_energy_and_motion": "P 62%, S 38%; stretches P–S antisymmetrically"}, {"frequency_cm-1": 531, "symmetry": "B1", "area_percent_of_strongest": "<1", "kinetic_energy_and_motion": "P 61%, S 38%; stretches P–S antisymmetrically"}, {"frequency_cm-1": 537, "symmetry": "B3", "area_percent_of_strongest": "<1", "kinetic_energy_and_motion": "P 61%, S 39%; stretches P–S antisymmetrically"}, {"frequency_cm-1": 541, "symmetry": "B1", "area_percent_of_strongest": 7, "kinetic_energy_and_motion": "P 61%, S 38%; stretches P–S antisymmetrically"}, {"frequency_cm-1": 542, "symmetry": "B3", "area_percent_of_strongest": "<1", "kinetic_energy_and_motion": "P 61%, S 39%; stretches P–S antisymmetrically"}, {"frequency_cm-1": 543, "symmetry": "A", "area_percent_of_strongest": 1, "kinetic_energy_and_motion": "P 62%, S 38%; stretches P–S antisymmetrically"}, {"frequency_cm-1": 544, "symmetry": "B2", "area_percent_of_strongest": "<1", "kinetic_energy_and_motion": "P 62%, S 38%; stretches P–S antisymmetrically"}, {"frequency_cm-1": 557, "symmetry": "A", "area_percent_of_strongest": 10, "kinetic_energy_and_motion": "P 64%, S 36%; stretches P–S antisymmetrically"}, {"frequency_cm-1": 564, "symmetry": "B3", "area_percent_of_strongest": "<1", "kinetic_energy_and_motion": "P 64%, S 36%; stretches P–S antisymmetrically"}, {"frequency_cm-1": 567, "symmetry": "B2", "area_percent_of_strongest": "<1", "kinetic_energy_and_motion": "P 64%, S 36%; stretches P–S antisymmetrically"}, {"frequency_cm-1": 572, "symmetry": "B1", "area_percent_of_strongest": "<1", "kinetic_energy_and_motion": "P 65%, S 35%; stretches P–S antisymmetrically"}], "optical_modes_by_where_symmetry_allows_them": {"Raman": "21A", "Raman and infrared": "20B1 + 20B2 + 20B3"}, "mean_electronic_permittivity": 4.9}, "ground_state": {"method": "r²SCAN+rVV10", "program": "dft", "energy_above_hull_meV_per_atom": 0, "magnetic_order": "none"}, "notes_on_the_results": {"notes": ["Its lines under 50 cm⁻¹ aren't counted among the strongest, in the shares or in the efficiencies. They lie close to the laser's own line, and their areas go nearly as the inverse square of an unsure frequency. As calculated, and in percent of the strongest line above 50 cm⁻¹, those areas are under 1 at 8, 6 at 25, 17 at 32, 5 at 35, 3 at 38, 12 at 43, 8 at 43, 2 at 43, 22 at 45, 13 at 46, 29 at 47 and 48 at 49 cm⁻¹.", "In the vibration at 421 cm⁻¹, with the largest move of an atom taken as 0.1 Å, the first-order changes of length include +0.07 to +0.12 Å for P–S (2.03 to 2.07 Å long, and changing most at 2.07) and −0.10 to +0.02 Å for Rb–S (3.36 to 3.74 Å long, and changing most at 3.36).", "For the three strongest lines above 50 cm⁻¹, the sites with at least 15% of the kinetic energy are: S4 (33%), S1 (23%), S2 (22%) and S3 (21%) in the A line at 421 cm⁻¹; S1 (33%), S3 (27%) and S4 (23%) in the B3 line at 190 cm⁻¹; S2 (31%), S4 (22%) and P (19%) in the A line at 131 cm⁻¹. An element's sites are numbered in the structure's order.", "With a least direct gap of only 2.73 eV in r²SCAN+rVV10, the Raman strengths are rough, and in our test a gap of 1.2 eV gave ZnO the wrong strongest line. They grow fast as a gap narrows, so any error in the gap shows in them, and a laser of 2.33 eV that is near the real gap, or above it, gives other strengths, by resonance.", "The lowest frequency is too near zero to tell whether the crystal would distort, since for such a vibration a real one under 20 cm⁻¹ can't be told from an imaginary one.", "Polar modes are given at their transverse frequencies, with only the Raman area that is scattered within about 15 cm⁻¹ of those. Their longitudinal and oblique waves scatter at other frequencies, up to 587 cm⁻¹, and are left out of the lines, the total and the shares."]}, "run_times": {"this_property": ["r²SCAN+rVV10 finite-difference Γ-point phonons with their ground state (28 atoms, 24 k-points): 8.9 min on 16 vCPUs (Intel Xeon).", "r²SCAN DFPT permittivity and Born charges with their ground state (28 atoms, 24 k-points, further k-points of its own for the field's response): 49 s on 16 vCPUs (AMD EPYC).", "r²SCAN DFPT Raman tensors and χ⁽²⁾ with their ground state (28 atoms, 32 k-points, further k-points of its own for the field's response): 10 min on 16 vCPUs (Intel Xeon).", "Together these used 5.4 vCPU-hours."]}}